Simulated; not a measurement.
{"formula": "Sr2Bi3V3O14", "space_group": "P-1", "property": "relaxed structure and formation energy", "method": {"name": "r²SCAN", "program": "dft", "known_error": "On oxides and halides in our tests, it missed measured formation enthalpies by 0.07 eV per atom and volumes by 1% on average. Its competing phases and elements may have used any of our builds. Put on one zero, their energies agreed within 0.13 meV per atom in nine of ten, but about one magnetic run in fifty ended in another state."}, "notes": ["The values with spin–orbit coupling rest on a further run, with no atom moved. All the others leave it out. In our tests on four compounds of Pb, formation energies lay 0.12 eV per atom below measured enthalpies on average without the coupling, and 0.03 below with it.", "The hull is built from a list of measured and predicted phases of these elements, in the same method. Most of those were relaxed by a learned potential and then loosely by DFT, which in a few left the potential's cell as it was.", "In our tests the cohesive energies of 22 transition metals missed by 0.4 eV per atom on average, and a compound carries its elements' errors in proportion.", "Without spin–orbit coupling, which lowers free atoms of Tl, Pb, Bi and Po, the cohesive energy is too high.", "A label such as Sr1 counts that element's sites, in the structure's order.", "The formation energy is relative to fcc Sr (ferromagnetic in r²SCAN, unlike the real metal; the moments lower that metal by about 8 meV per Sr atom), rhombohedral Bi, bcc V and O₂ molecules.", "Our list of phases has no other structure of this formula, so none was compared.", "The relaxed crystal is itself among the listed phases, one from the Materials Project.", "With spin–orbit coupling a gap in r²SCAN is usually too narrow, so it needn't be nearer the real one than the gap without."], "caution": "Some of these results are doubtful; see the notes after them.", "values": {"formation_energy_eV_per_atom": -2.411, "energy_above_hull_meV_per_atom": 3, "cohesive_energy_eV_per_atom": 5.33, "band_gap_eV": 3.28, "gap_is_direct": false, "least_direct_gap_eV": 3.36, "density_g_per_cm3": 5.91, "volume_Å3_per_atom": 15.05, "magnetic_order": "none", "formation_energy_with_spin_orbit_eV_per_atom": -2.347, "band_gap_with_spin_orbit_eV": 3.15, "least_direct_gap_with_spin_orbit_eV": 3.21, "dimensions_of_bonding": 3, "is_polar": false, "nearest_neighbours_Å": {"V–O": 1.66, "Bi–O": 2.13, "Sr–O": 2.5}, "neighbours": {"Sr1": "7 O at 2.53 to 2.82 Å [1 more O at 3.17 Å]", "Sr2": "8 O at 2.50 to 2.80 Å [1 more O at 3.45 Å]", "Bi1": "7 O (5 at 2.13 to 2.44 and 2 at 2.89 to 2.95 Å)", "Bi2": "5 O at 2.14 to 2.41 Å", "Bi3": "8 O at 2.20 to 3.00 Å [1 more O at 3.57 Å]", "V1, V2 and V3": "4 O at 1.66 to 1.78 Å [VO₄ tetrahedron, angles 103 to 115°]", "O1": "1 V at 1.70 Å and 1 Bi at 2.43 Å (V–O–Bi 108°)", "O2, O3, O11 and O14": "1 V at 1.71 to 1.77 Å, 1 Bi at 2.20 to 2.44 Å and 1 Sr at 2.57 to 2.64 Å", "O4": "2 Bi at 2.13 and 2.17 Å (107° apart) and 2 Sr at 2.50 and 2.68 Å", "O5": "1 V at 1.69 Å, 1 Bi at 2.62 Å and 1 Sr at 2.80 Å", "O6": "1 V at 1.73 Å, 2 Bi at 2.39 and 3.00 Å and 1 Sr at 2.53 Å", "O7": "1 V at 1.69 Å, 2 Sr at 2.55 and 2.70 Å and 1 Bi at 2.99 Å", "O8": "1 V at 1.66 Å, 1 Sr at 2.62 Å and 1 Bi at 2.95 Å", "O9": "1 V at 1.73 Å, 1 Bi at 2.38 Å and 2 Sr at 2.63 and 2.69 Å", "O10": "3 Bi (1 at 2.14, 1 at 2.24 and 1 at 2.26 Å) and 1 Sr at 2.82 Å", "O12": "1 V at 1.78 Å and 2 Bi at 2.22 and 2.41 Å", "O13": "1 V at 1.68 Å, 1 Sr at 2.59 Å and 2 Bi at 2.89 and 2.93 Å"}, "shortest_distances_of_other_pairs_Å": {"Sr–V": 3.33, "Bi–V": 3.36, "Bi–Bi": 3.46, "Sr–Bi": 3.77}, "lowest_mixture_of_other_formulas": [{"formula": "SrBiVO5", "space_group": "P-1", "share_of_atoms": 0.455, "formation_energy_eV_per_atom": -2.526, "structure_is_from": "OQMD"}, {"formula": "SrBi6V4O20", "space_group": "P-1", "share_of_atoms": 0.352, "formation_energy_eV_per_atom": -2.109, "structure_is_from": "the Materials Project"}, {"formula": "Sr2BiV3O11", "space_group": "P-1", "share_of_atoms": 0.193, "formation_energy_eV_per_atom": -2.711, "structure_is_from": "the Materials Project"}], "energy_above_that_mixture_meV_per_atom": 3}, "structure": {"cell": {"a": 7.227, "b": 7.112, "c": 14.374, "alpha": 100.13, "beta": 97.17, "gamma": 111.47}, "sites": [["Sr", "2i", 0.2289, 0.1109, 0.4294], ["Sr", "2i", 0.2572, 0.0843, 0.9424], ["Bi", "2i", 0.2059, 0.8451, 0.1691], ["Bi", "2i", 0.294, 0.3665, 0.2034], ["Bi", "2i", 0.2672, 0.6848, 0.6673], ["V", "2i", 0.2258, 0.6267, 0.421], ["V", "2i", 0.2387, 0.1749, 0.6993], ["V", "2i", 0.2736, 0.6115, 0.9263], ["O", "2i", 0.0013, 0.3627, 0.5678], ["O", "2i", 0.0098, 0.1303, 0.7316], ["O", "2i", 0.1194, 0.3742, 0.9401], ["O", "2i", 0.1217, 0.0608, 0.107], ["O", "2i", 0.1613, 0.6798, 0.8352], ["O", "2i", 0.1712, 0.3812, 0.3504], ["O", "2i", 0.1778, 0.0122, 0.5893], ["O", "2i", 0.3412, 0.8096, 0.3652], ["O", "2i", 0.3395, 0.8159, 0.0268], ["O", "2i", 0.4012, 0.1632, 0.2654], ["O", "2i", 0.3858, 0.6715, 0.5333], ["O", "2i", 0.3693, 0.4399, 0.6981], ["O", "2i", 0.3771, 0.1086, 0.7805], ["O", "2i", 0.5043, 0.6114, 0.9088]], "relaxed_in": "r²SCAN", "before_relaxation": {"source": "a calculated one from the Materials Project", "space_group": "P-1", "cell": {"a": 7.219, "b": 7.269, "c": 14.409, "alpha": 100.95, "beta": 96.52, "gamma": 110.71}, "sites": [["Sr", "2i", 0.218, 0.1495, 0.4332], ["Sr", "2i", 0.2597, 0.0852, 0.9416], ["Bi", "2i", 0.2096, 0.8657, 0.1725], ["Bi", "2i", 0.2736, 0.3752, 0.1983], ["Bi", "2i", 0.2813, 0.6641, 0.6693], ["V", "2i", 0.2036, 0.6464, 0.424], ["V", "2i", 0.2613, 0.16, 0.6991], ["V", "2i", 0.2665, 0.6056, 0.9288], ["O", "2i", 0.0346, 0.3606, 0.5596], ["O", "2i", 0.0401, 0.1213, 0.742], ["O", "2i", 0.118, 0.3721, 0.9464], ["O", "2i", 0.1199, 0.0705, 0.103], ["O", "2i", 0.1441, 0.666, 0.8356], ["O", "2i", 0.1504, 0.4074, 0.3467], ["O", "2i", 0.186, 0.0016, 0.5852], ["O", "2i", 0.3022, 0.8319, 0.3671], ["O", "2i", 0.3391, 0.8186, 0.0293], ["O", "2i", 0.3813, 0.1839, 0.2708], ["O", "2i", 0.3844, 0.6784, 0.5291], ["O", "2i", 0.3921, 0.4212, 0.6955], ["O", "2i", 0.4067, 0.0866, 0.7772], ["O", "2i", 0.4999, 0.6055, 0.9064]]}}, "notes_on_the_results": {"notes": ["DFT reaches this structure both by itself and after a learned potential has taken the relaxation's first steps. No distortion of lower symmetry was looked for, except any that an order of spins or orbitals brings, so the crystal may be unstable against one.", "Through its 7 O, Sr1 shares a face with 1 Bi, edges with 1 Sr, 3 Bi and 1 V, and corners with 1 Bi and 4 V. Through its 8 O, Sr2 shares edges with 2 Sr, 5 Bi and 2 V, and corners with 1 Bi and 2 V. Through its 7 O, Bi1 shares a face with 1 Sr, edges with 3 Sr and 2 Bi, and corners with 5 V. Through its 5 O, Bi2 shares edges with 2 Sr and 2 Bi, and corners with 1 Sr, 1 Bi (Bi–O–Bi 116°) and 3 V. Through its 8 O, Bi3 shares edges with 3 Sr, 2 Bi and 2 V, and corners with 1 Sr, 1 Bi and 3 V. Through its 4 O, V1 shares an edge with 1 Bi, and corners with 3 Sr and 3 Bi. Through its 4 O, V2 shares edges with 1 Sr and 1 Bi, and corners with 2 Sr and 4 Bi. Through its 4 O, V3 shares edges with 2 Sr, and corners with 1 Sr and 4 Bi.", "No moments survive from a start with parallel spins.", "The band gap is indirect, from the zone-boundary point k = (0.5, 0, −0.5) to the zone-boundary point k = (0, 0.5, −0.5). The least direct gap lies at a point near k = (0.02, 0.21, −0.22). Here k is in the reciprocal axes of the conventional cell.", "Its band edges weren't searched for again with spin–orbit coupling, so its gap with that may be too wide.", "Without spin–orbit coupling, a wide gap in r²SCAN of an oxide of Bi is typically within about 10% of the measured edge of absorption."]}, "run_times": {"relaxation_and_ground_state": ["The learned potential PET-OMat, first guess at the structure, which DFT may not use (44 atoms): 34 s on 4 vCPUs (AMD EPYC).", "r²SCAN single point, 4 runs (44 atoms): from 11 s (12 k-points) to 31 s (72 k-points) on 16 vCPUs (AMD EPYC), summing to 80 s.", "r²SCAN relaxation, 2 runs (44 atoms): 26 s (12 k-points, 10 steps) and 31 s (16 k-points, 8 steps) on 16 vCPUs (AMD EPYC).", "r²SCAN single point with band energies, 3 runs (44 atoms, 18 k-points): from 17 s (bands at 15 k-points) to 40 s (bands at 72 k-points) on 16 vCPUs (AMD EPYC), summing to 89 s.", "r²SCAN+SOC single point with band energies (44 atoms, 12 k-points, bands at 13 k-points): 44 s on 16 vCPUs (AMD EPYC).", "Together these used 74 vCPU-minutes."]}}